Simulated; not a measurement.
{"material": "amorphous Mg₁O₀.₇₃N₀.₁₈ on Si", "family": "amorphous insulators on silicon, germanium and other cubic channels", "design": {"channel": "Si", "host": "Mg", "guest": null, "share": 0.2, "nitrogen": 0.2}, "what": "one periodic stack of amorphous Mg₁O₀.₇₃N₀.₁₈ and Si(001), with two interfaces", "formula": "Mg80N18O69Si88", "method": "A stack is periodic, with two abrupt interfaces on Si(001), and has no native oxide, interlayer, hydrogen or fixed charge. The insulator has just enough extra anions to take the electrons of the faces' cut bonds. The insulator was melted and quenched between the faces by the learned potential PET-MAD, with every mass set to 25 u, under restraints that keep the channel whole, its back bonds free of anions, the anions apart and the film unpolarised. Then r²SCAN relaxed it for up to about eight steps at one k-point, with the channel's inner planes held, and lined up the two sides by the potentials at their atoms. The insulator's edges are medians over 6 cells of the glass alone, which PET-MAD quenched and r²SCAN relaxed. They are from PBE0 with 1/ε∞ of exact exchange, in one snapshot of PET-MAD's zero-point and 300 K vibrations. The channel's edges are HSE06's at r²SCAN's lattice, with the valence edge raised as spin–orbit coupling raises r²SCAN's. The code is our DFT code, but for the channel's lattice and spin–orbit shift and the glass's ε∞, which are VASP's.", "check_against_measurements": {"summary": "This method failed its check, against internal photoemission from one group on 12 channels and photoemission from seven groups on silicon. Between channels, a change in the insulator's conduction edge over the channel's valence edge was 0.68 eV off (root mean square), where 0.5 was allowed and predicting no change gives 0.70. A change of insulator was 0.69 eV off for electrons, against 0.64, and 0.87 for holes, against 0.92. Without silica, both were about twice as far off as predicting no change. Against internal photoemission, the conduction edges of insulators other than silica lay 0.5 eV too low on silicon, on average, and 0.5 eV too high on germanium. Barriers for holes were 0.7 eV too high on average, and Al₂O₃'s and HfO₂'s on silicon 0.9 to 2.3 eV too high. Nine of the alloy channels weren't compared, SiGe among them. The channel's gap, which the barrier for electrons subtracts, is unchecked, as are the density, the permittivity and the bonds.", "properties": {}}, "caveats": ["The potential feels no long-range field, and it sets where the ions near the interface end up, and so the interface's dipole. Melting eight pairs again in r²SCAN moved their mean barriers by up to 0.7 eV, and the standard errors leave that out.", "A stack has a gap if r²SCAN gives it over 0.3 eV at its one k-point. The others are averaged in, and the mean is unsound if they are the majority.", "By our own rule, a cell is partly crystallised if its cations' strongest Bragg peak is over half a perfect crystal's. Glassy ones have 0.15 to 0.4 of it, and some lie between.", "The hybrid's gaps of these glasses can miss those of real films by about 2 eV either way. Silica's is 9.9 eV against a measured 8.9 (Afanas'ev and Stesmans, 2000)."], "against_photoemission": "This very pair wasn't compared. In the check's MgO on Si, the insulator's conduction edge over the channel's valence edge is 0.80 eV below one group's measured value, and the barrier for holes is 0.31 eV above what follows from that group's gap of the insulator. Nitrogen moves the valence edge, and this design may miss by another amount.", "this_stack": {"electron_barrier_ev": 0.234, "hole_barrier_ev": 2.469, "r2scan_gap_at_one_k_point_ev": 0.955}, "mean_of_all_stacks": {"electron_barrier_ev": 0.658, "hole_barrier_ev": 2.044, "percent_with_a_gap": 90.0}, "partly_crystallised": false, "strongest_bragg_peak_of_the_cations": 0.452, "mean_atom_of_the_channel_faces": {"bonds_to_insulator_anions": 2.0, "bonds_to_insulator_cations": 0.375, "bonds_along_the_face": 0.0, "share_with_under_four_bonds": 0.0}, "largest_force_left_ev_angstrom": 0.066, "quench_ps": 14.7, "structure_from_learned_potential": {"lattice_angstrom": [[10.88, 0.0, 0.0], [0.0, 10.88, 0.0], [0.0, 0.0, 32.368]], "sites_fractional": [["Si", 0.0378, 0.0211, 0.4232], ["Si", 0.239, 0.2209, 0.4251], ["Si", 0.0213, 0.5211, 0.4214], ["Si", 0.2217, 0.7263, 0.426], ["Si", 0.5224, 0.0249, 0.4211], ["Si", 0.7259, 0.2483, 0.4183], ["Si", 0.5213, 0.5299, 0.4197], ["Si", 0.734, 0.7384, 0.4242], ["Si", 0.1244, 0.366, 0.3819], ["Si", 0.3766, 0.1259, 0.3779], ["Si", 0.1231, 0.8691, 0.38], ["Si", 0.372, 0.6336, 0.3805], ["Si", 0.6189, 0.3823, 0.3753], ["Si", 0.882, 0.1296, 0.3826], ["Si", 0.6308, 0.8793, 0.3791], ["Si", 0.8803, 0.6337, 0.3801], ["Si", 0.9996, 0.2522, 0.337], ["Si", 0.2508, 0.9963, 0.3376], ["Si", 0.9999, 0.7523, 0.3358], ["Si", 0.25, 0.4977, 0.3389], ["Si", 0.4983, 0.2502, 0.3352], ["Si", 0.7565, 0.004, 0.3377], ["Si", 0.5009, 0.7548, 0.3373], ["Si", 0.7551, 0.5059, 0.3369], ["Si", 0.125, 0.125, 0.2941], ["Si", 0.375, 0.375, 0.2941], ["Si", 0.125, 0.625, 0.2941], ["Si", 0.375, 0.875, 0.2941], ["Si", 0.625, 0.125, 0.2941], ["Si", 0.875, 0.375, 0.2941], ["Si", 0.625, 0.625, 0.2941], ["Si", 0.875, 0.875, 0.2941], ["Si", 0.0, 0.0, 0.2521], ["Si", 0.25, 0.25, 0.2521], ["Si", 0.0, 0.5, 0.2521], ["Si", 0.25, 0.75, 0.2521], ["Si", 0.5, 0.0, 0.2521], ["Si", 0.75, 0.25, 0.2521], ["Si", 0.5, 0.5, 0.2521], ["Si", 0.75, 0.75, 0.2521], ["Si", 0.125, 0.375, 0.2101], ["Si", 0.375, 0.125, 0.2101], ["Si", 0.125, 0.875, 0.2101], ["Si", 0.375, 0.625, 0.2101], ["Si", 0.625, 0.375, 0.2101], ["Si", 0.875, 0.125, 0.2101], ["Si", 0.625, 0.875, 0.2101], ["Si", 0.875, 0.625, 0.2101], ["Si", 0.0, 0.25, 0.1681], ["Si", 0.25, 0.0, 0.1681], ["Si", 0.0, 0.75, 0.1681], ["Si", 0.25, 0.5, 0.1681], ["Si", 0.5, 0.25, 0.1681], ["Si", 0.75, 0.0, 0.1681], ["Si", 0.5, 0.75, 0.1681], ["Si", 0.75, 0.5, 0.1681], ["Si", 0.125, 0.125, 0.126], ["Si", 0.375, 0.375, 0.126], ["Si", 0.125, 0.625, 0.126], ["Si", 0.375, 0.875, 0.126], ["Si", 0.625, 0.125, 0.126], ["Si", 0.875, 0.375, 0.126], ["Si", 0.625, 0.625, 0.126], ["Si", 0.875, 0.875, 0.126], ["Si", 0.001, 0.9992, 0.0828], ["Si", 0.253, 0.247, 0.0807], ["Si", 0.005, 0.4957, 0.0826], ["Si", 0.2449, 0.752, 0.0864], ["Si", 0.5002, 0.0051, 0.0833], ["Si", 0.7506, 0.2523, 0.0838], ["Si", 0.5002, 0.5023, 0.0843], ["Si", 0.7503, 0.7516, 0.0815], ["Si", 0.1369, 0.3783, 0.0368], ["Si", 0.379, 0.1228, 0.0369], ["Si", 0.1249, 0.8683, 0.0415], ["Si", 0.3749, 0.6349, 0.0464], ["Si", 0.6257, 0.3808, 0.0414], ["Si", 0.8772, 0.1281, 0.0415], ["Si", 0.629, 0.8891, 0.0402], ["Si", 0.8805, 0.6209, 0.0406], ["Si", 0.9899, 0.2671, 0.9975], ["Si", 0.2733, 0.963, 0.9986], ["Si", 0.0188, 0.7241, 0.9962], ["Si", 0.2472, 0.5348, 0.9989], ["Si", 0.5249, 0.243, 0.9967], ["Si", 0.7314, 0.0359, 0.9945], ["Si", 0.482, 0.7743, 0.0042], ["Si", 0.776, 0.4774, 0.998], ["Mg", 0.1762, 0.948, 0.5756], ["O", 0.2164, 0.2785, 0.8976], ["Mg", 0.4624, 0.8183, 0.6817], ["O", 0.8116, 0.2472, 0.6849], ["Mg", 0.0009, 0.1984, 0.7858], ["O", 0.7247, 0.8173, 0.5767], ["O", 0.9361, 0.6306, 0.5478], ["Mg", 0.5374, 0.8191, 0.5737], ["Mg", 0.7742, 0.8453, 0.8203], ["N", 0.1437, 0.5993, 0.4437], ["N", 0.3047, 0.2898, 0.4662], ["O", 0.533, 0.0462, 0.888], ["Mg", 0.731, 0.0676, 0.7849], ["Mg", 0.4984, 0.8473, 0.7876], ["Mg", 0.2954, 0.9783, 0.4743], ["O", 0.2122, 0.7025, 0.7969], ["O", 0.2528, 0.0414, 0.5302], ["Mg", 0.8133, 0.2058, 0.8472], ["Mg", 0.7969, 0.9747, 0.4717], ["Mg", 0.5615, 0.2144, 0.9076], ["Mg", 0.2197, 0.2245, 0.6287], ["O", 0.3098, 0.0389, 0.7202], ["Mg", 0.5659, 0.058, 0.5184], ["Mg", 0.8004, 0.061, 0.6805], ["Mg", 0.4792, 0.3142, 0.6733], ["Mg", 0.0399, 0.0564, 0.5153], ["O", 0.7436, 0.3203, 0.4625], ["O", 0.5207, 0.739, 0.6285], ["Mg", 0.1563, 0.1154, 0.917], ["Mg", 0.6978, 0.7944, 0.6379], ["N", 0.9426, 0.7576, 0.95], ["Mg", 0.9058, 0.6054, 0.7301], ["Mg", 0.5016, 0.3105, 0.5741], ["O", 0.4715, 0.4845, 0.5721], ["Mg", 0.8067, 0.2054, 0.9457], ["O", 0.4851, 0.3229, 0.9543], ["Mg", 0.4894, 0.2906, 0.4695], ["O", 0.7351, 0.5285, 0.9512], ["Mg", 0.203, 0.9702, 0.6773], ["Mg", 0.2697, 0.7906, 0.8465], ["O", 0.0382, 0.7054, 0.6333], ["Mg", 0.0737, 0.5407, 0.8446], ["O", 0.9946, 0.1992, 0.8495], ["O", 0.2936, 0.3032, 0.6774], ["O", 0.274, 0.7979, 0.6795], ["O", 0.0313, 0.7611, 0.7344], ["Mg", 0.8093, 0.9799, 0.5688], ["N", 0.5254, 0.7288, 0.7369], ["Mg", 0.4646, 0.5693, 0.6256], ["O", 0.8022, 0.9135, 0.762], ["Mg", 0.2916, 0.4608, 0.5736], ["N", 0.6362, 0.1518, 0.9768], ["Mg", 0.0384, 0.3111, 0.8935], ["Mg", 0.9657, 0.807, 0.676], ["Mg", 0.0125, 0.8016, 0.8902], ["O", 0.4541, 0.2949, 0.863], ["Mg", 0.4491, 0.564, 0.7247], ["Mg", 0.4767, 0.8978, 0.9186], ["O", 0.9651, 0.4731, 0.8898], ["O", 0.5232, 0.4895, 0.6764], ["Mg", 0.8038, 0.5001, 0.5703], ["O", 0.4681, 0.4782, 0.4661], ["Mg", 0.2787, 0.4729, 0.4687], ["Mg", 0.9905, 0.958, 0.9527], ["Mg", 0.7783, 0.4596, 0.8926], ["O", 0.7854, 0.4809, 0.6312], ["O", 0.0659, 0.0233, 0.7872], ["Mg", 0.2536, 0.2132, 0.7302], ["O", 0.969, 0.9777, 0.4657], ["O", 0.0648, 0.9708, 0.8952], ["Mg", 0.7217, 0.304, 0.7324], ["Mg", 0.8261, 0.4359, 0.7945], ["O", 0.5167, 0.0023, 0.575], ["O", 0.2647, 0.5404, 0.7325], ["O", 0.5544, 0.2392, 0.5225], ["Mg", 0.0159, 0.7673, 0.5771], ["N", 0.9924, 0.9906, 0.6831], ["N", 0.8075, 0.245, 0.7855], ["Mg", 0.7392, 0.2466, 0.519], ["O", 0.9414, 0.4918, 0.4637], ["O", 0.4795, 0.4825, 0.7877], ["O", 0.7451, 0.498, 0.7421], ["O", 0.5112, 0.5296, 0.8942], ["O", 0.7078, 0.5512, 0.5235], ["Mg", 0.9758, 0.2693, 0.5741], ["Mg", 0.0513, 0.5679, 0.5053], ["N", 0.6182, 0.9598, 0.6801], ["Mg", 0.7823, 0.7189, 0.5272], ["Mg", 0.7081, 0.9805, 0.8975], ["Mg", 0.5341, 0.5213, 0.9532], ["O", 0.7369, 0.2793, 0.8962], ["Mg", 0.3622, 0.0875, 0.5776], ["O", 0.351, 0.9221, 0.8169], ["Mg", 0.9291, 0.5744, 0.6488], ["Mg", 0.7528, 0.2893, 0.6272], ["N", 0.1374, 0.6304, 0.9787], ["N", 0.1646, 0.092, 0.4424], ["O", 0.6492, 0.8155, 0.9076], ["Mg", 0.2742, 0.2876, 0.8386], ["Mg", 0.9838, 0.0078, 0.8426], ["O", 0.7908, 0.0861, 0.6184], ["Mg", 0.9837, 0.0605, 0.6254], ["O", 0.0076, 0.2186, 0.9485], ["O", 0.1921, 0.4365, 0.8171], ["Mg", 0.1068, 0.4488, 0.7582], ["O", 0.2082, 0.7755, 0.5724], ["O", 0.3887, 0.7672, 0.8896], ["O", 0.616, 0.1478, 0.4336], ["O", 0.0236, 0.4862, 0.6942], ["N", 0.9947, 0.9599, 0.5698], ["Mg", 0.2111, 0.4677, 0.6783], ["O", 0.9753, 0.5506, 0.7881], ["O", 0.3141, 0.2704, 0.5758], ["N", 0.3288, 0.1909, 0.7905], ["N", 0.7462, 0.8039, 0.472], ["Mg", 0.985, 0.2981, 0.6875], ["Mg", 0.9738, 0.9423, 0.7435], ["N", 0.6344, 0.6217, 0.437], ["Mg", 0.364, 0.3838, 0.9128], ["O", 0.0851, 0.2791, 0.7396], ["O", 0.2437, 0.0453, 0.6221], ["Mg", 0.7409, 0.7369, 0.9515], ["O", 0.5673, 0.2439, 0.6255], ["Mg", 0.5531, 0.6985, 0.8749], ["Mg", 0.5017, 0.0651, 0.7253], ["Mg", 0.5496, 0.7965, 0.4747], ["O", 0.5472, 0.2476, 0.7252], ["O", 0.7483, 0.0662, 0.5191], ["O", 0.2792, 0.5415, 0.6283], ["O", 0.3333, 0.5198, 0.9559], ["Mg", 0.453, 0.0739, 0.8303], ["Mg", 0.2817, 0.6945, 0.9315], ["Mg", 0.0321, 0.5912, 0.9288], ["Mg", 0.549, 0.4373, 0.846], ["O", 0.62, 0.7492, 0.8205], ["N", 0.8137, 0.0112, 0.9506], ["Mg", 0.3094, 0.5496, 0.7939], ["Mg", 0.6945, 0.5491, 0.6821], ["N", 0.8044, 0.7059, 0.683], ["O", 0.0574, 0.2304, 0.5262], ["O", 0.2684, 0.7968, 0.4685], ["Mg", 0.6271, 0.6052, 0.7826], ["Mg", 0.763, 0.5005, 0.4687], ["Mg", 0.2137, 0.7214, 0.7318], ["Mg", 0.5325, 0.5562, 0.5213], ["O", 0.4755, 0.7275, 0.5252], ["Mg", 0.0334, 0.7304, 0.7931], ["O", 0.1406, 0.6732, 0.8852], ["Mg", 0.2171, 0.7096, 0.629], ["Mg", 0.2302, 0.2248, 0.5188], ["O", 0.2266, 0.5386, 0.5237], ["O", 0.0406, 0.2451, 0.6295], ["O", 0.7901, 0.0209, 0.8441], ["O", 0.8688, 0.3602, 0.985], ["Mg", 0.4675, 0.2995, 0.7758], ["Mg", 0.2502, 0.023, 0.7805], ["Mg", 0.2932, 0.7144, 0.5241], ["N", 0.4829, 0.9723, 0.4684], ["N", 0.3773, 0.8611, 0.9752], ["Mg", 0.6054, 0.0646, 0.6259], ["O", 0.9438, 0.8105, 0.8361], ["O", 0.5601, 0.0216, 0.782], ["O", 0.8108, 0.3215, 0.5674], ["Mg", 0.6932, 0.8267, 0.7218], ["O", 0.5684, 0.6863, 0.9752], ["O", 0.715, 0.4973, 0.8361], ["O", 0.1738, 0.022, 0.9665]]}, "structure_after_r2scan": {"lattice_angstrom": [[10.88, 0.0, 0.0], [0.0, 10.88, 0.0], [0.0, 0.0, 32.368]], "sites_fractional": [["Si", 0.0309, 0.0239, 0.4221], ["Si", 0.2345, 0.2205, 0.425], ["Si", 0.016, 0.5192, 0.4206], ["Si", 0.2177, 0.7254, 0.4253], ["Si", 0.526, 0.0178, 0.4202], ["Si", 0.7294, 0.2388, 0.4178], ["Si", 0.5156, 0.5255, 0.42], ["Si", 0.7292, 0.7344, 0.424], ["Si", 0.1219, 0.3654, 0.3819], ["Si", 0.3791, 0.1276, 0.3794], ["Si", 0.1182, 0.8691, 0.3806], ["Si", 0.369, 0.6317, 0.3805], ["Si", 0.6135, 0.3736, 0.3771], ["Si", 0.8866, 0.1343, 0.3798], ["Si", 0.628, 0.8728, 0.3776], ["Si", 0.877, 0.6321, 0.38], ["Si", 0.0021, 0.2542, 0.3351], ["Si", 0.2505, 0.9959, 0.3383], ["Si", 0.9986, 0.7506, 0.3355], ["Si", 0.2479, 0.4965, 0.3386], ["Si", 0.4963, 0.2475, 0.3345], ["Si", 0.7557, 0.0034, 0.3375], ["Si", 0.4982, 0.7505, 0.3364], ["Si", 0.7512, 0.5013, 0.3378], ["Si", 0.125, 0.125, 0.2941], ["Si", 0.375, 0.375, 0.2941], ["Si", 0.125, 0.625, 0.2941], ["Si", 0.375, 0.875, 0.2941], ["Si", 0.625, 0.125, 0.2941], ["Si", 0.875, 0.375, 0.2941], ["Si", 0.625, 0.625, 0.2941], ["Si", 0.875, 0.875, 0.2941], ["Si", 0.0, 0.0, 0.2521], ["Si", 0.25, 0.25, 0.2521], ["Si", 0.0, 0.5, 0.2521], ["Si", 0.25, 0.75, 0.2521], ["Si", 0.5, 0.0, 0.2521], ["Si", 0.75, 0.25, 0.2521], ["Si", 0.5, 0.5, 0.2521], ["Si", 0.75, 0.75, 0.2521], ["Si", 0.125, 0.375, 0.2101], ["Si", 0.375, 0.125, 0.2101], ["Si", 0.125, 0.875, 0.2101], ["Si", 0.375, 0.625, 0.2101], ["Si", 0.625, 0.375, 0.2101], ["Si", 0.875, 0.125, 0.2101], ["Si", 0.625, 0.875, 0.2101], ["Si", 0.875, 0.625, 0.2101], ["Si", 0.0, 0.25, 0.1681], ["Si", 0.25, 0.0, 0.1681], ["Si", 0.0, 0.75, 0.1681], ["Si", 0.25, 0.5, 0.1681], ["Si", 0.5, 0.25, 0.1681], ["Si", 0.75, 0.0, 0.1681], ["Si", 0.5, 0.75, 0.1681], ["Si", 0.75, 0.5, 0.1681], ["Si", 0.125, 0.125, 0.126], ["Si", 0.375, 0.375, 0.126], ["Si", 0.125, 0.625, 0.126], ["Si", 0.375, 0.875, 0.126], ["Si", 0.625, 0.125, 0.126], ["Si", 0.875, 0.375, 0.126], ["Si", 0.625, 0.625, 0.126], ["Si", 0.875, 0.875, 0.126], ["Si", 0.0008, 0.9993, 0.083], ["Si", 0.2534, 0.2454, 0.0812], ["Si", 0.0047, 0.4947, 0.0829], ["Si", 0.2448, 0.7508, 0.0865], ["Si", 0.5004, 0.004, 0.0831], ["Si", 0.751, 0.2518, 0.0837], ["Si", 0.5006, 0.5013, 0.0845], ["Si", 0.7494, 0.7513, 0.0819], ["Si", 0.1356, 0.3756, 0.0372], ["Si", 0.377, 0.1205, 0.0368], ["Si", 0.1225, 0.8669, 0.0418], ["Si", 0.373, 0.6311, 0.0466], ["Si", 0.6236, 0.3787, 0.0411], ["Si", 0.8745, 0.125, 0.0411], ["Si", 0.6274, 0.8854, 0.0399], ["Si", 0.8786, 0.6203, 0.0412], ["Si", 0.9866, 0.2659, 0.9982], ["Si", 0.2711, 0.9595, 0.9992], ["Si", 0.0164, 0.7219, 0.9969], ["Si", 0.2437, 0.5318, 0.9997], ["Si", 0.5232, 0.2386, 0.9971], ["Si", 0.7296, 0.0316, 0.9941], ["Si", 0.4785, 0.7698, 0.0046], ["Si", 0.7743, 0.4762, 0.9984], ["Mg", 0.1613, 0.9496, 0.5706], ["O", 0.2121, 0.2747, 0.8978], ["Mg", 0.4524, 0.8133, 0.6828], ["O", 0.8011, 0.2424, 0.6855], ["Mg", 0.9929, 0.1929, 0.7866], ["O", 0.7122, 0.8078, 0.5775], ["O", 0.9272, 0.6258, 0.5479], ["Mg", 0.5265, 0.814, 0.5745], ["Mg", 0.7673, 0.8383, 0.8222], ["N", 0.1366, 0.5998, 0.443], ["N", 0.2911, 0.2898, 0.468], ["O", 0.5276, 0.0406, 0.8887], ["Mg", 0.724, 0.0599, 0.7862], ["Mg", 0.4911, 0.8418, 0.7887], ["Mg", 0.2915, 0.9754, 0.4732], ["O", 0.2058, 0.6986, 0.7975], ["O", 0.2615, 0.0348, 0.5298], ["Mg", 0.8073, 0.2003, 0.8481], ["Mg", 0.7698, 0.9796, 0.4651], ["Mg", 0.5578, 0.2085, 0.9086], ["Mg", 0.21, 0.2202, 0.6287], ["O", 0.2999, 0.0325, 0.72], ["Mg", 0.5604, 0.0536, 0.519], ["Mg", 0.7922, 0.0561, 0.6804], ["Mg", 0.4692, 0.3096, 0.6742], ["Mg", 0.9704, 0.0551, 0.5169], ["O", 0.7371, 0.3123, 0.4624], ["O", 0.5088, 0.7335, 0.6293], ["Mg", 0.1522, 0.1123, 0.9179], ["Mg", 0.6859, 0.7867, 0.6389], ["N", 0.9393, 0.7546, 0.9506], ["Mg", 0.8983, 0.6003, 0.7309], ["Mg", 0.4904, 0.3054, 0.5745], ["O", 0.4628, 0.4797, 0.5722], ["Mg", 0.8039, 0.2029, 0.9465], ["O", 0.4807, 0.3165, 0.9543], ["Mg", 0.4729, 0.2952, 0.4725], ["O", 0.7327, 0.5268, 0.9514], ["Mg", 0.1931, 0.9648, 0.6766], ["Mg", 0.262, 0.7863, 0.8481], ["O", 0.0289, 0.7006, 0.6336], ["Mg", 0.0688, 0.5382, 0.8457], ["O", 0.9885, 0.1961, 0.8499], ["O", 0.2836, 0.298, 0.6779], ["O", 0.2641, 0.7924, 0.6796], ["O", 0.0236, 0.7552, 0.7348], ["Mg", 0.7918, 0.9703, 0.5709], ["N", 0.5166, 0.7233, 0.7377], ["Mg", 0.4538, 0.5634, 0.626], ["O", 0.7944, 0.9047, 0.7633], ["Mg", 0.282, 0.4557, 0.5728], ["N", 0.6337, 0.1473, 0.9767], ["Mg", 0.0338, 0.3073, 0.8943], ["Mg", 0.9568, 0.8012, 0.6766], ["Mg", 0.0072, 0.7978, 0.8915], ["O", 0.451, 0.2864, 0.862], ["Mg", 0.4423, 0.5574, 0.7256], ["Mg", 0.4727, 0.8926, 0.9198], ["O", 0.9611, 0.4696, 0.8904], ["O", 0.5145, 0.4843, 0.6767], ["Mg", 0.7927, 0.4979, 0.5705], ["O", 0.4593, 0.4797, 0.4669], ["Mg", 0.2685, 0.4731, 0.4687], ["Mg", 0.9882, 0.9547, 0.954], ["Mg", 0.7746, 0.4562, 0.8935], ["O", 0.7766, 0.4757, 0.6316], ["O", 0.0571, 0.0172, 0.7874], ["Mg", 0.2443, 0.2074, 0.7309], ["O", 0.9463, 0.9881, 0.4621], ["O", 0.0619, 0.9669, 0.8953], ["Mg", 0.7114, 0.2983, 0.7333], ["Mg", 0.8194, 0.4299, 0.7951], ["O", 0.5126, 0.998, 0.576], ["O", 0.2574, 0.5353, 0.733], ["O", 0.548, 0.235, 0.5228], ["Mg", 0.0064, 0.7625, 0.5775], ["N", 0.9815, 0.9856, 0.6829], ["N", 0.7983, 0.2384, 0.786], ["Mg", 0.732, 0.2438, 0.5192], ["O", 0.9359, 0.488, 0.4631], ["O", 0.4726, 0.4764, 0.7885], ["O", 0.7373, 0.4925, 0.7428], ["O", 0.504, 0.5224, 0.8949], ["O", 0.6997, 0.5465, 0.5227], ["Mg", 0.9683, 0.2748, 0.5753], ["Mg", 0.043, 0.5695, 0.5044], ["N", 0.6087, 0.9538, 0.6809], ["Mg", 0.7737, 0.7161, 0.5263], ["Mg", 0.7036, 0.976, 0.8986], ["Mg", 0.5286, 0.5154, 0.9544], ["O", 0.7328, 0.2759, 0.8967], ["Mg", 0.3548, 0.0816, 0.5783], ["O", 0.3433, 0.9165, 0.8175], ["Mg", 0.9196, 0.57, 0.6493], ["Mg", 0.7431, 0.2829, 0.6274], ["N", 0.1352, 0.6286, 0.9795], ["N", 0.161, 0.0897, 0.441], ["O", 0.6469, 0.8101, 0.9078], ["Mg", 0.266, 0.2824, 0.839], ["Mg", 0.9778, 0.0033, 0.8435], ["O", 0.7789, 0.0826, 0.619], ["Mg", 0.975, 0.0553, 0.6247], ["O", 0.0053, 0.2161, 0.9492], ["O", 0.1862, 0.4333, 0.818], ["Mg", 0.1005, 0.4436, 0.7592], ["O", 0.1976, 0.7756, 0.5719], ["O", 0.3837, 0.7625, 0.8904], ["O", 0.6509, 0.1109, 0.4326], ["O", 0.0144, 0.4816, 0.6946], ["N", 0.9775, 0.9512, 0.57], ["Mg", 0.2022, 0.4636, 0.6784], ["O", 0.9686, 0.5454, 0.7886], ["O", 0.3026, 0.2661, 0.5762], ["N", 0.3187, 0.1848, 0.7907], ["N", 0.7367, 0.8023, 0.4717], ["Mg", 0.9744, 0.294, 0.6885], ["Mg", 0.9651, 0.9366, 0.7438], ["N", 0.6309, 0.6156, 0.436], ["Mg", 0.3593, 0.3793, 0.9135], ["O", 0.0756, 0.2744, 0.7403], ["O", 0.2276, 0.0404, 0.6208], ["Mg", 0.738, 0.7326, 0.9527], ["O", 0.5558, 0.2392, 0.6261], ["Mg", 0.5475, 0.6922, 0.8765], ["Mg", 0.4926, 0.0598, 0.7263], ["Mg", 0.5393, 0.7926, 0.4738], ["O", 0.536, 0.2432, 0.7262], ["O", 0.7519, 0.0625, 0.5192], ["O", 0.2686, 0.5373, 0.6279], ["O", 0.3283, 0.5144, 0.9564], ["Mg", 0.4452, 0.0686, 0.8315], ["Mg", 0.2785, 0.6927, 0.9338], ["Mg", 0.0277, 0.5866, 0.9303], ["Mg", 0.5451, 0.4308, 0.847], ["O", 0.6127, 0.7431, 0.8214], ["N", 0.812, 0.0086, 0.9499], ["Mg", 0.3032, 0.5461, 0.7948], ["Mg", 0.6865, 0.5423, 0.6829], ["N", 0.7955, 0.6997, 0.6837], ["O", 0.0378, 0.215, 0.5277], ["O", 0.2661, 0.7937, 0.4682], ["Mg", 0.62, 0.5995, 0.7839], ["Mg", 0.7568, 0.4942, 0.4678], ["Mg", 0.2063, 0.7167, 0.7321], ["Mg", 0.5245, 0.5547, 0.5219], ["O", 0.4675, 0.7253, 0.5254], ["Mg", 0.0268, 0.7257, 0.7937], ["O", 0.1357, 0.6697, 0.8859], ["Mg", 0.208, 0.7071, 0.6282], ["Mg", 0.2089, 0.206, 0.5164], ["O", 0.2167, 0.5382, 0.5239], ["O", 0.0306, 0.2432, 0.63], ["O", 0.7847, 0.0153, 0.8448], ["O", 0.8683, 0.361, 0.9843], ["Mg", 0.4598, 0.2919, 0.7781], ["Mg", 0.2419, 0.017, 0.7812], ["Mg", 0.2847, 0.714, 0.5239], ["N", 0.4815, 0.9722, 0.468], ["N", 0.3733, 0.8564, 0.9757], ["Mg", 0.5952, 0.0603, 0.6274], ["O", 0.9377, 0.8036, 0.8372], ["O", 0.5527, 0.0166, 0.7827], ["O", 0.8017, 0.3191, 0.5679], ["Mg", 0.6839, 0.8208, 0.7228], ["O", 0.5623, 0.6824, 0.9743], ["O", 0.7098, 0.493, 0.8367], ["O", 0.1733, 0.0171, 0.9662]]}, "definitions": "The barrier for holes is the channel's valence edge less the insulator's, and that for electrons is the insulator's conduction edge less the channel's. By our own rule, the glass's valence edge passes over one filled level for every 20 anions, which in oxides usually puts it 0.2 to 0.7 eV under the highest, and with nitrogen can put it further. Its conduction edge passes over up to as many empty levels that are spread over fewer than ten atoms.", "run_times": ["r²SCAN and HSE06 on the channel's crystal in our DFT code (8 atoms): 26 s on 16 vCPUs (Intel Xeon).", "melt, quench and vibrations of the glass with PET-MAD, 6 runs (136 atoms): 2,658 to 3,147 s each on 4 vCPUs (AMD EPYC).", "r²SCAN relaxation of the glass in our DFT code, 6 runs (136 atoms): 67 to 724 s each on 16 vCPUs (AMD EPYC, Intel Xeon).", "levels of the glass in our DFT code, once with HSE06 and twice with dielectric-dependent PBE0, 6 runs (136 atoms): 313 to 885 s each on 16 vCPUs (AMD EPYC, Intel Xeon).", "melt and quench of the insulator on the channel with PET-MAD, 10 runs (255 atoms): 695 to 2,372 s each on 16 vCPUs (AMD EPYC, Intel Xeon).", "r²SCAN relaxation of the stack in our DFT code, 10 runs (255 atoms): 102 to 274 s each on 16 vCPUs (AMD EPYC, Intel Xeon)."]}